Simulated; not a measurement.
{"step": "SiI(CH3)3* → SiI(CH3)2* + CH3*", "face": "Mo(110)", "about": "Part of a network of reactions for the thermal atomic layer deposition of Mo on itself. The slab was cut from the crystal at rev-vdW-DF2's lattice (a = 3.149 Å), and is 6.7 Å thick, with its lowest 50% of atoms held. In rev-vdW-DF2's tests of this slab with Cl, CO and an adatom, a finer k-mesh than the energies' moved an energy of adsorption by up to 0.03 eV (1.5%), a wider cell (where the site was the same) by 0.02 eV (0.8%), and more held layers by 0.02 eV (0.9%), where the percentages are of those energies' mean size. ", "method": "Plane-wave PAW DFT in our DFT code. rev-vdW-DF2 made the structures and vibrations, from starts that learned potentials proposed, and r²SCAN+rVV10, optB88-vdW and RPBE are single points on those structures. optB88-vdW is close kin to rev-vdW-DF2, so their agreement shows little, and RPBE has no dispersion, so it binds large fragments too weakly. A star marks what is adsorbed. Each fragment is alone in its cell on a clean face, where a film that grows is crowded and rough. Energies are electronic, with no zero-point energy unless they say so. The slab is Mo64, with its lowest 32 atoms held, in a cell of 1.12 nm² by 27.5 Å, with a dipole correction. Its k-mesh is 2×2 shifted for structures and 3×3 for energies, which are extrapolated from a Gaussian smearing of 0.2 eV. Each energy had a search for lower electronic states. rev-vdW-DF2's also tested for a magnet, and the other methods have spin only where it found one. Wavenumbers are with the slab held still, so by the reduced mass the stretch of a bond to one of its atoms is too low, by up to about half where that atom is much the lighter. Reactants and products are each at their lowest found, and apart, from runs that aren't among those timed here. For a metal complex that any cycle doses, a whole silane, H2, O2, O3 and N2O, that is only among the forms in which it lands from the gas. Free molecules and solids were relaxed in rev-vdW-DF2 too, in cells and meshes of their own, and each method has one cutoff for them and the slab. Atoms count as bonded within 1.22 times the sum of their covalent radii plus 0.1 Å, and hollows of different stacking aren't told apart.", "search": "The learned potential PET-MAD began 36 scans and 80 guesses with the bonds half made, and refined the lowest. Another learned potential climbed from 32 copies of the lowest tops. DFT tried 3 of the lowest paths, and a lower one may exist. Moves between sites and conformers are taken to be faster than the step. One calculator jumped between all these structures, which is the likely cause of any warning on its trajectory's energy.", "known_errors": ["Against 15 barriers of small molecules on Ru, Rh, Ir and NiAl, derived from measurements (three are those of functionals that match molecular beams, one of them RPBE), the mean absolute error was 0.41 eV (46% of the mean size) in rev-vdW-DF2, 0.50 (55%) in r²SCAN+rVV10, 0.35 (39%) in optB88-vdW and 0.16 (18%) in RPBE. On average rev-vdW-DF2 put the 7 from the gas 0.56 eV (77%) too low, the 5 splittings on the surface 0.29 eV (31%) too low and the 3 recombinations 0.28 eV (22%) too high. In rev-vdW-DF2, 29 differences between them of over 0.2 eV (0.87 on average) were 58% off, and 86% had the right sign. So rev-vdW-DF2 missed our pass mark (0.2 eV and 25%, with differences under 50% off and 85% right in sign). RPBE met it. Trends between faces are barely tested. No measured case had a halogen, a precursor or a large ligand, or was on Mo or a silicide.", "A random 162 steps were searched again on PET-MAD alone, about three times as hard and from another seed. In rev-vdW-DF2 its top was over 0.1 eV lower (about 14% of a typical barrier) in 24, and that much higher in 11. Only 10 of the lower ones were converged saddles that lead to the products, and those were at most 0.5 eV lower.", "As a test of the program alone, VASP made r²SCAN+rVV10 single points on the same structures for 1099 steps of smaller fragments without spin. Its barriers differed from our DFT code's by a mean 0.004 eV (0.6% of their mean size), and by at most 0.03."], "outcome": "On the lowest proposed path DFT couldn't converge this step's saddle, so the barrier is only an estimate, which may be too high or too low. The top is no stationary point: DFT relaxed it with its reacting coordinates held where PET-MAD's path was highest, and with springs on any other bond within the adsorbate that was about to part. Its distances from the slab were held too, as a first relaxation slid away from that point or was otherwise unsound. ", "reaction_energy_eV": {"rev-vdW-DF2": 0.68, "r²SCAN+rVV10": 0.73, "optB88-vdW": 0.76, "RPBE": 1.22, "range": "0.54 eV, 64% of their mean size (0.08 eV without RPBE)", "signs": "agree"}, "in_rev-vdW-DF2": {"apart": {"SiI(CH3)3*": "I to 2 Mo", "CH3*": "C to 3 Mo", "SiI(CH3)2*": "I to 3 Mo"}, "at_the_top": {"bonds_to_the_slab_Å": {"I14–Mo(s)": [2.81, 2.91, 2.95]}, "own_bonds_Å": {"C1–Si5": 1.87, "Si5–C6": 1.88, "Si5–C10": 1.87, "Si5–I14": 2.7}, "bader_charge_e": -0.16, "bader_charges_e": {"C1": -0.76, "Si5": 2.39, "C6": -0.8, "C10": -0.72, "I14": -0.43}, "work_function_eV": {"clean": 4.84, "with_it": 3.58}, "d_band_centre_of_the_bonded_atoms_when_clean_eV": -0.21, "largest_move_of_a_slab_atom_Å": 0.11}}, "notes": ["SiI(CH3)3* is taken as it lands from the gas, with no full bond from its Si to the slab. A form with one may be much lower, and may be the one in which it lands on another face.", "Past the top further bonds part, to give Si(CH3)2* + CH3* + I*, so the path doesn't end at the equation's products, and any backward rate follows only from detailed balance. ", "In rev-vdW-DF2, r²SCAN+rVV10, optB88-vdW, RPBE the top lies below the reactants or the products, so the barrier is only the rise to the higher of those."], "run_times": ["a search for a fragment's poses with the learned potential PET-MAD (78 atoms): 340 s on 16 vCPUs (Intel Xeon).", "a search for a step's saddles with the learned potential PET-MAD (78 atoms): 3,105 s on 16 vCPUs (Intel Xeon).", "rev-vdW-DF2 search for a saddle and its ends in our DFT code, with the learned potential PET-MAD choosing the steps (78 atoms): 5,278 s on 16 vCPUs (AMD EPYC).", "rev-vdW-DF2 relaxation of a slab in our DFT code (64 atoms): 29 s on 16 vCPUs (AMD EPYC).", "rev-vdW-DF2 single point on a slab in our DFT code, with a search for lower electronic states, 3 runs (64 to 78 atoms): 26 to 331 s each on 16 vCPUs (AMD EPYC).", "r²SCAN+rVV10 single point on a slab in our DFT code, with a search for lower electronic states, 2 runs (64 to 78 atoms): 130 to 220 s each on 16 vCPUs (AMD EPYC).", "optB88-vdW single point on a slab in our DFT code, with a search for lower electronic states, 2 runs (64 to 78 atoms): 62 to 137 s each on 16 vCPUs (AMD EPYC, Intel Xeon).", "RPBE single point on a slab in our DFT code, with a search for lower electronic states, 2 runs (64 to 78 atoms): 35 to 120 s each on 16 vCPUs (AMD EPYC, Intel Xeon).", "searches for saddles and their ends with a learned potential, and not DFT (78 atoms): 15 s on one shared H100.", "rev-vdW-DF2 relaxation of a held top in our DFT code, with the learned potential PET-MAD choosing the steps (78 atoms): 180 s on 16 vCPUs (Intel Xeon).", "rev-vdW-DF2 force constants of an adsorbate by finite differences in our DFT code, 3 runs (78 atoms): 525 to 696 s each on 16 vCPUs (AMD EPYC, Intel Xeon)."]}